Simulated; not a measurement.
{"formula": "Sr2CoMoO6", "space_group": "C2/m", "property": "Bader charges", "method": {"name": "r²SCAN+U (U = 2.3 eV on Co and 2.7 eV on Mo), with Bader's analysis of the density", "program": "our DFT code", "known_error": "In our tests on over 100 crystals, our DFT code's and VASP's mean charges of an element differed by 0.01 e in the median, and by about 0.3 e at most, in perchlorates, where our DFT code's match a calculation with all the electrons."}, "notes": ["A Bader charge is not an oxidation state: in a salt it's usually smaller, and in an alloy it also counts how the atoms share the space.", "Our own script averages the atoms' charges, and gives any maximum of the density on a bond between two like atoms of a non-metal or metalloid to those atoms.", "The remaining notes are on the crystal's structure and ground state.", "In our tests on oxides, the gap in r²SCAN with a U missed measured ones by 0.5 eV on average, and was about as often too wide as too narrow.", "r²SCAN+U can choose the wrong magnetic order, or give one to a crystal that really has none.", "With a U, an order of the d orbitals can distort a crystal far more than it really does."], "values": {"mean_charges_e": {"Sr": 1.64, "Co": 1.45, "Mo": 2.88, "O": -1.27}, "mean_basin_volumes_Å3": {"Sr": 15.8, "Co": 8.6, "Mo": 8.2, "O": 12.6}}, "structure": {"cell": {"a": 9.689, "b": 5.58, "c": 5.632, "beta": 125.52}, "sites": [["Sr", "4i", 0.2512, 0, 0.7553], ["Co", "2a", 0, 0, 0], ["Mo", "2d", 0, 0.5, 0.5], ["O", "4i", 0.2603, 0, 0.3149], ["O", "8j", 0.0289, 0.2593, 0.7677]], "relaxed_in": "r²SCAN+U (U = 2.3 eV on Co and 2.7 eV on Mo)", "starting_structure": "a calculated one from the Materials Project"}, "ground_state": {"method": "r²SCAN+U", "program": "our DFT code", "energy_above_hull_meV_per_atom": 0, "magnetic_order": "antiferromagnetic"}, "notes_on_the_results": {"notes": ["The remaining notes are on the crystal's structure and ground state.", "The crystal's relaxation began in space group I4/mmm with 10 atoms in the primitive cell, and didn't keep that symmetry."]}, "run_times": {"this_property": ["Our DFT code, r²SCAN+U single point with Bader charges (20 atoms, 192 k-points, spin-polarised): 1.9 min on 16 vCPUs (Intel Xeon)."]}}